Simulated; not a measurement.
{"formula": "Bi2ScAlO6", "space_group": "P2_1/c", "property": "band gap", "method": {"name": "HSE06, without phonons or spin–orbit coupling, but for the values that name the coupling", "program": "dft", "known_error": "In our tests on 56 compounds of Tl, Pb or Bi, HSE06 without spin–orbit coupling missed the measured gap by 0.5 eV on average, and was usually too wide."}, "notes": ["HSE06's band edges were sought on its k-mesh, at points where the ground state's bands lie at or near their edges, and where its own levels pointed to a narrower gap. So a place that symmetry doesn't fix is usually taken from those bands, and is only rough.", "The change that spin–orbit coupling makes to the gap is from HSE06 made self-consistent with it.", "In our tests on 16 gaps under 4 eV, HSE06 with the coupling was 0.2 eV narrower than measured on average, and it can be 1 eV narrower in an ionic crystal.", "Coordinates of k are in the reciprocal axes of the conventional cell."], "values": {"band_gap_eV": 3.72, "gap_type": "indirect", "valence_top_at": "near k = (0, 0.33, 0)", "conduction_bottom_at": "Γ", "least_direct_gap_eV": 3.84, "least_direct_gap_at": "Γ", "band_gap_with_spin_orbit_eV": 3.14, "least_direct_gap_with_spin_orbit_eV": 3.24}, "structure": {"cell": {"a": 5.446, "b": 5.612, "c": 9.506, "beta": 124.83}, "sites": [["Bi", "4e", 0.2433, 0.0428, 0.7508], ["Sc", "2a", 0, 0, 0], ["Al", "2d", 0.5, 0, 0.5], ["O", "4e", 0.1676, 0.1923, 0.4555], ["O", "4e", 0.2693, 0.7126, 0.456], ["O", "4e", 0.3513, 0.0238, 0.2615]], "relaxed_in": "r²SCAN", "starting_structure": "a calculated one from the Alexandria database"}, "ground_state": {"method": "r²SCAN", "program": "dft", "energy_above_hull_meV_per_atom": 65, "band_gap_eV": 3.11, "band_gap_with_spin_orbit_eV": 2.53, "magnetic_order": "none"}, "run_times": {"this_property": ["HSE06 single point with band energies (20 atoms, 24 k-points, bands at 6 k-points): 24 s on 16 vCPUs (AMD EPYC).", "HSE06 single point (20 atoms, 18 k-points): 10 s on 16 vCPUs (AMD EPYC).", "HSE06+SOC single point (20 atoms, 18 k-points): 72 s on 16 vCPUs (AMD EPYC).", "Together these used 28 vCPU-minutes."]}}